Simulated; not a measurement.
{"formula": "Zn5Al2S8", "space_group": "I-4m2", "property": "Bader charges", "method": {"name": "r²SCAN, with Bader's analysis of the density", "program": "our DFT code", "known_error": "In our tests on over 100 crystals, our DFT code's and VASP's mean charges of an element differed by 0.01 e in the median, and by about 0.3 e at most, in perchlorates, where our DFT code's match a calculation with all the electrons."}, "notes": ["A Bader charge is not an oxidation state: in a salt it's usually smaller, and in an alloy it also counts how the atoms share the space.", "Our own script averages the atoms' charges, and gives any maximum of the density on a bond between two like atoms of a non-metal or metalloid to those atoms.", "The remaining notes are on the crystal's structure and ground state.", "The gap in r²SCAN is typically 20 to 30% too narrow, by our tests."], "values": {"mean_charges_e": {"Zn": 0.95, "Al": 2.33, "S": -1.18}, "mean_basin_volumes_Å3": {"Zn": 13.1, "Al": 5.3, "S": 28.1}}, "structure": {"cell": {"a": 7.563, "c": 10.525}, "sites": [["Zn", "2a", 0, 0, 0], ["Zn", "8h", 0.2377, 0.7377, 0.25], ["Al", "4f", 0, 0.5, 0.0085], ["S", "8i", 0.2446, 0, 0.6147], ["S", "8i", 0.2554, 0, 0.1247]], "relaxed_in": "r²SCAN", "starting_structure": "a calculated one, made by putting other elements into a structure from the Materials Project or the Crystallography Open Database and relaxing it with the learned potential PET-OMat"}, "ground_state": {"method": "r²SCAN", "program": "our DFT code", "energy_above_hull_meV_per_atom": 28, "magnetic_order": "none"}, "run_times": {"this_property": ["Our DFT code, r²SCAN single point with Bader charges (15 atoms, 5×5×5 k-mesh): 22 s on 4 vCPUs (AMD EPYC)."]}}